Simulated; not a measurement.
{"formula": "AgTi2S4", "space_group": "C2/m", "property": "electric field gradients and quadrupole couplings", "method": {"name": "r²SCAN", "program": "dft", "known_error": "In our tests on 74 crystals, none a known magnet or with a U, 83 quadrupole couplings lay typically 10% from the measured ones, but small ones can be far off, and in four salts with nearly degenerate d orbitals Fe's Mössbauer splittings were mostly 1.6 to 3 times too large."}, "notes": ["The gradients are for atoms at rest. Vzz is the tensor's principal value of largest size. A coupling is the size of eQVzz/h, for the isotope's tabulated quadrupole moment Q (Stone, IAEA, INDC(NDS)-0833, 2021). A site's number counts its element's sites in the structure's order.", "The gradients are those of the magnetic state, whose order, uneven filling of the orbitals or slight distortion can give a site a gradient or an asymmetry that the structure's symmetry forbids. Where it makes a site's atoms differ, the largest is given. An NQR line leaves out the hyperfine field of that order, which would split it."], "caution": "Some of these results are doubtful; see the notes after them.", "values": {"sites": {"Ag": {"Vzz_1e21_V_per_m2": -2.98, "asymmetry": 0.81}, "Ti": {"Vzz_1e21_V_per_m2": -1.61, "asymmetry": 0.05, "Vzz_axis": "at 55° to its shortest bond (to S)", "isotope": "49Ti", "quadrupole_coupling_size_MHz": 9.59, "highest_NQR_line_MHz": 2.05}, "S1": {"Vzz_1e21_V_per_m2": 2.55, "asymmetry": 0.25, "isotope": "33S", "quadrupole_coupling_size_MHz": 4.29, "highest_NQR_line_MHz": 2.17}, "S2": {"Vzz_1e21_V_per_m2": -2.32, "asymmetry": 0.19, "isotope": "33S", "quadrupole_coupling_size_MHz": 3.89, "highest_NQR_line_MHz": 1.96}}}, "structure": {"cell": {"a": 14.133, "b": 3.461, "c": 5.975, "beta": 113.88}, "sites": [["Ag", "2a", 0, 0, 0], ["Ti", "4i", 0.2515, 0, 0.2448], ["S", "4i", 0.1385, 0, 0.8068], ["S", "4i", 0.3585, 0, 0.6853]], "relaxed_in": "r²SCAN", "starting_structure": "a calculated one from the Alexandria database"}, "ground_state": {"method": "r²SCAN", "program": "dft", "energy_above_hull_meV_per_atom": 19, "magnetic_order": "ferromagnetic", "kind_of_order_is_decided_in_this_method": false}, "notes_on_the_results": {"notes": ["At Ti, a coarser mesh of k-points changes the gradient by 6%.", "At Ag, S1 and S2, a coarser mesh of k-points may change the gradient by up to a quarter, or by 0.04 × 10²¹ V/m² where it is small.", "Where the asymmetry is near 1, Vzz's sign and axis say little.", "The remaining notes are on the crystal's structure and ground state.", "The magnetic order is undecided, since the lowest states are too close to rank with confidence. DFT often gives a metal weak moments that the real one lacks, so this one's may not be real."]}, "run_times": {"this_property": ["r²SCAN single point with electric field gradients, 2 runs (7 atoms, spin-polarised): 2.2 min (3,072 k-points) and 5.3 min (1,536 k-points) on 16 vCPUs (AMD EPYC)."]}}